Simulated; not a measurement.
{"formula": "K3NaFe2O8", "space_group": "P-3m1", "property": "phonon spectrum", "method": {"name": "harmonic phonons by finite displacements in r²SCAN+U", "program": "Our DFT code for the forces and phonopy 4.13 for the interpolation, with our own scripts for the force constants and sums", "known_error": "In our tests of r²SCAN, 11 of 136 crystals with a measured structure had an imaginary mode, and in 7 crystals whose lowest mode was at 20i to 73i cm⁻¹, VASP's lay within 9 cm⁻¹ of it."}, "notes": ["The force constants are from frozen waves at 6 distinct wavevectors, on a superlattice that is at least 11 Å across.", "Its magnetic state has less symmetry than its space group, as has any distortion that comes with it, which can split modes, and where it makes two kinds of one named point, the softer is listed.", "The LO–TO splitting is from Born charges and ε∞ found by perturbation theory in our DFT code with PBEsol+U, on the crystal as relaxed in PBEsol+U, with a U of 3.5 eV on Fe, so the longitudinal modes and the highest frequency are less sure than the rest.", "The optical frequencies at Γ are without the shift of the longitudinal modes.", "The zone's boundary is listed only where a wave doubles the cell.", "The dispersion's lines are in the reciprocal axes of the conventional cell, and run from Γ up to the wave that doubles the primitive cell. A point with * is interpolated, which is least sure for the lowest branches, and can make a real mode imaginary. At ζ = 0 the longitudinal modes have their shift for that direction. The moments make some equivalent directions unlike. Each line is only one of those, and its indices don't say which.", "A negative frequency is an imaginary one.", "The remaining notes are on the crystal's structure and ground state.", "In our tests on oxides, the gap in r²SCAN with a U missed measured ones by 0.5 eV on average, and was about as often too wide as too narrow.", "r²SCAN+U can choose the wrong magnetic order, or give one to a crystal that really has none."], "caution": "Some of these results are doubtful; see the notes after them.", "structure": {"cell": {"a": 5.77, "c": 7.485}, "sites": [["K", "1a", 0, 0, 0], ["K", "2d", "1/3", "2/3", 0.3407], ["Na", "1b", 0, 0, 0.5], ["Fe", "2d", "1/3", "2/3", 0.7776], ["O", "2d", "1/3", "2/3", 0.9933], ["O", "6i", 0.1798, 0.8202, 0.6971]], "relaxed_in": "r²SCAN+U (U = 2.5 eV on Fe)", "starting_structure": "a calculated one from the Materials Project"}, "values": {"has_imaginary_modes": true, "most_imaginary_frequency_cm-1": -35, "most_imaginary_at": "A", "highest_frequency_cm-1": 964, "optical_frequencies_at_gamma_cm-1": [30, 31, 60, 60, 97, 101, 102, 104, 104, 110, 113, 130, 130, 134, 136, 136, 159, 163, 208, 208, 233, 324, 324, 329, 329, 337, 337, 341, 341, 353, 368, 838, 839, 849, 850, 853, 860, 921, 931], "highest_longitudinal_frequency_at_gamma_cm-1": 961, "frequencies_at_zone_boundary_cm-1": {"A": [-35, -34, 45, 45, 68, 68, 97, 97, 98, 101, 102, 103, 105, 110, 132, 132, 135, 135, 143, 156, 176, 210, 210, 250, 324, 324, 326, 326, 336, 336, 344, 344, 361, 370, 838, 838, 850, 850, 859, 859, 931, 964], "L": [33, 65, 67, 70, 84, 85, 99, 102, 105, 108, 113, 118, 118, 119, 124, 131, 134, 141, 142, 159, 162, 208, 213, 225, 320, 325, 328, 335, 336, 340, 341, 347, 355, 356, 838, 851, 853, 853, 868, 888, 924, 926], "M": [39, 45, 54, 76, 78, 80, 87, 96, 97, 107, 111, 117, 123, 124, 128, 130, 135, 136, 140, 155, 165, 210, 211, 233, 318, 325, 327, 329, 332, 345, 347, 349, 358, 362, 838, 851, 852, 854, 863, 903, 915, 919]}, "dispersion_cm-1": {"(ζ, 0, 0)": {"ζ = 0": [0, 0, 0, 31, 41, 60, 60, 97, 101, 102, 104, 107, 110, 113, 130, 134, 136, 136, 157, 159, 163, 208, 233, 235, 324, 326, 329, 329, 337, 341, 341, 342, 353, 368, 839, 839, 850, 853, 860, 896, 921, 931], "ζ = 1/4*": [34, 39, 40, 63, 66, 69, 82, 88, 98, 103, 108, 111, 114, 120, 130, 133, 134, 134, 148, 160, 162, 209, 224, 234, 321, 325, 329, 330, 332, 344, 345, 346, 355, 366, 838, 844, 850, 858, 858, 900, 918, 925], "ζ = 1/2": [39, 45, 54, 76, 78, 80, 87, 96, 97, 107, 111, 117, 123, 124, 128, 130, 135, 136, 140, 155, 165, 210, 211, 233, 318, 325, 327, 329, 332, 345, 347, 349, 358, 362, 838, 851, 852, 854, 863, 903, 915, 919]}, "(ζ, ζ, 0)": {"ζ = 0": [0, 0, 0, 31, 41, 60, 60, 97, 101, 102, 104, 107, 110, 113, 130, 134, 136, 136, 157, 159, 163, 208, 233, 235, 324, 326, 329, 329, 337, 341, 341, 342, 353, 368, 839, 839, 850, 853, 860, 896, 921, 931], "ζ = 1/3*": [27, 51, 51, 81, 81, 91, 92, 92, 109, 111, 111, 113, 116, 128, 128, 135, 136, 136, 136, 158, 158, 216, 216, 217, 319, 326, 326, 330, 330, 347, 347, 349, 360, 360, 848, 848, 853, 853, 860, 903, 916, 916], "ζ = 1/2": [39, 45, 54, 76, 78, 80, 87, 96, 97, 107, 111, 117, 123, 124, 128, 130, 135, 136, 140, 155, 165, 210, 211, 233, 318, 325, 327, 329, 332, 345, 347, 349, 358, 362, 838, 851, 852, 854, 863, 903, 915, 919]}, "(0, 0, ζ)": {"ζ = 0": [0, 0, 0, 30, 31, 60, 60, 97, 101, 102, 104, 104, 110, 113, 130, 130, 135, 136, 136, 163, 181, 208, 208, 261, 324, 324, 329, 329, 337, 337, 341, 341, 364, 368, 839, 839, 849, 850, 858, 860, 931, 961], "ζ = 1/4*": [-21, -19, 29, 29, 57, 70, 70, 95, 95, 97, 106, 106, 110, 122, 131, 131, 136, 136, 139, 154, 181, 209, 209, 256, 324, 324, 327, 328, 336, 336, 342, 343, 363, 369, 838, 839, 850, 850, 858, 860, 931, 963], "ζ = 1/2": [-35, -34, 45, 45, 68, 68, 97, 97, 98, 101, 102, 103, 105, 110, 132, 132, 135, 135, 143, 156, 176, 210, 210, 250, 324, 324, 326, 326, 336, 336, 344, 344, 361, 370, 838, 838, 850, 850, 859, 859, 931, 964]}}, "density_of_states": {"bin_width_cm-1": 50, "percent_of_modes": [4, 15, 26, 5, 7, 0, 19, 5, 0, 0, 0, 0, 0, 0, 0, 0, 5, 9, 5, 0], "percent_imaginary": 0.3}, "mean_frequency_cm-1": null, "zero_point_energy_meV_per_atom": null, "vibrational_entropy_J_per_K_mol_atoms": null, "isochoric_heat_capacity_J_per_K_mol_atoms": null}, "ground_state": {"method": "r²SCAN+U", "program": "our DFT code", "energy_above_hull_meV_per_atom": 88, "magnetic_order": "antiferromagnetic"}, "notes_on_the_results": {"notes": ["There are imaginary modes at 1 of the 6 wavevectors that were calculated. The lowest calculated mode is 35i cm⁻¹ at A. It has 59% of its kinetic energy on O and 38% on K. K moves furthest. So the crystal would distort at 0 K, unless zero-point motion prevents it. Heat can make such a structure stable, which harmonic phonons can't show.", "The sums over the modes don't count as values, since they need every mode to be real. With every imaginary mode, which is 0.3% of all, taken as a real one of the same size, the sums over the zone give a mean frequency of 315 cm⁻¹, a zero-point energy of 58.6 meV per atom, and at 298 K an entropy of 27.9 and a heat capacity of 19.9 J/(K·mol of atoms). The lowest gap in the spectrum runs from 182 to 208 cm⁻¹.", "The forces are those of its calculated antiferromagnetic order at 0 K."]}, "run_times": {"this_property": ["Our DFT code, r²SCAN+U single point, 117 runs (spin-polarised): from 21 s (28 atoms, 64 k-points) to 72 s (56 atoms, 32 k-points) on 16 vCPUs (AMD EPYC), summing to 87 min.", "Our DFT code, PBEsol+U single point, 2 runs (28 atoms, 24 k-points, spin-polarised): 18 to 21 s each on 4 vCPUs (AMD EPYC).", "Our DFT code, PBEsol+U single point (28 atoms, 90 k-points, spin-polarised): 15 s on 16 vCPUs (AMD EPYC).", "Our DFT code, PBEsol+U search for the lowest filling of the orbitals (28 atoms, 8 k-points, spin-polarised, light settings): 12 s on 4 vCPUs (AMD EPYC).", "Our DFT code, PBEsol+U relaxation (28 atoms, 24 k-points, spin-polarised, 4 steps): 11 s on 16 vCPUs (AMD EPYC).", "Our DFT code, PBEsol+U single point with band energies, 3 runs (28 atoms, 90 k-points, spin-polarised): from 17 s (bands at 15 k-points) to 30 s (bands at 74 k-points) on 16 vCPUs (AMD EPYC), summing to 71 s.", "Our DFT code, PBEsol+U DFPT permittivity and Born charges with their ground state (28 atoms, 36 k-points, further k-points of its own for the field's response, spin-polarised): 52 s on 16 vCPUs (AMD EPYC).", "phonopy, phonon spectrum and thermal properties from given force constants (14 atoms): 8 s on 4 vCPUs (AMD EPYC).", "phonopy, phonon density of states from given force constants (14 atoms): 4 s on 4 vCPUs (AMD EPYC).", "phonopy, phonon dispersion from given force constants (14 atoms): 2 s on 4 vCPUs (AMD EPYC).", "Together these used 24 vCPU-hours."]}}